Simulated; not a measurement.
{"formula": "C12H10Cl2HgN2O4", "space_group": "P-1", "property": "electric field gradients and quadrupole couplings", "method": {"name": "r²SCAN+rVV10", "program": "dft", "known_error": "These runs use's own PAW data, which differ from the ground state's."}, "notes": ["The gradients are for atoms at rest. Vzz is the tensor's principal value of largest size. A coupling is the size of eQVzz/h, for the isotope's tabulated quadrupole moment Q (Stone, IAEA, INDC(NDS)-0833, 2021). A site's number counts its element's sites in the structure's order.", "Spin–orbit coupling is left out, which can move the gradients at and beside Hg. In our tests it moved some heavy elements' by next to nothing, and Bi's in Bi₂Se₃ by over half.", "We haven't compared a gradient at Hg with measurement, so the known error doesn't cover it.", "Our tests had no ²H, and no ¹⁴N in a molecule. Where water or a CH₃, NH₃ or NH₄ group turns, a measured coupling is an average, and can be far smaller.", "The remaining notes are on the crystal's structure and ground state.", "The gap in r²SCAN+rVV10 is typically 20 to 30% too narrow, by our tests."], "values": {"sites": {"N": {"Vzz_1e21_V_per_m2": -7.15, "asymmetry": 0.32, "isotope": "14N", "quadrupole_coupling_size_MHz": 3.53, "highest_NQR_line_MHz": 2.93}, "H1": {"Vzz_1e21_V_per_m2": 2.7, "asymmetry": 0.03, "isotope": "2H", "quadrupole_coupling_size_MHz": 0.186, "highest_NQR_line_MHz": 0.141}, "H2": {"Vzz_1e21_V_per_m2": 2.56, "asymmetry": 0.07, "isotope": "2H", "quadrupole_coupling_size_MHz": 0.177, "highest_NQR_line_MHz": 0.136}, "H3": {"Vzz_1e21_V_per_m2": 2.74, "asymmetry": 0.05, "isotope": "2H", "quadrupole_coupling_size_MHz": 0.189, "highest_NQR_line_MHz": 0.145}, "H4": {"Vzz_1e21_V_per_m2": 2.57, "asymmetry": 0.06, "isotope": "2H", "quadrupole_coupling_size_MHz": 0.177, "highest_NQR_line_MHz": 0.135}, "H5": {"Vzz_1e21_V_per_m2": 2.04, "asymmetry": 0.18, "isotope": "2H", "quadrupole_coupling_size_MHz": 0.141, "highest_NQR_line_MHz": 0.112}, "Hg": {"Vzz_1e21_V_per_m2": 9.89, "asymmetry": 0.75, "Vzz_axis": "at 84° to its shortest bond (to N)", "isotope": "201Hg", "quadrupole_coupling_size_MHz": 92.5, "highest_NQR_line_MHz": 50.4}, "C1": {"Vzz_1e21_V_per_m2": 4.27, "asymmetry": 0.12}, "C2": {"Vzz_1e21_V_per_m2": 4.3, "asymmetry": 0.68}, "C3": {"Vzz_1e21_V_per_m2": 3.3, "asymmetry": 0.01}, "C4": {"Vzz_1e21_V_per_m2": 3.96, "asymmetry": 0.58}, "C5": {"Vzz_1e21_V_per_m2": 2.08, "asymmetry": 0.77}, "C6": {"Vzz_1e21_V_per_m2": 4.05, "asymmetry": 0.73}, "O1": {"Vzz_1e21_V_per_m2": 12.0, "asymmetry": 0.13, "isotope": "17O", "quadrupole_coupling_size_MHz": 7.42, "highest_NQR_line_MHz": 2.22}, "O2": {"Vzz_1e21_V_per_m2": -13.0, "asymmetry": 0.37, "isotope": "17O", "quadrupole_coupling_size_MHz": 8.02, "highest_NQR_line_MHz": 2.34}, "Cl": {"Vzz_1e21_V_per_m2": -8.52, "asymmetry": 0.36, "isotope": "35Cl", "quadrupole_coupling_size_MHz": 16.8, "highest_NQR_line_MHz": 8.6}}}, "structure": {"cell": {"a": 3.726, "b": 6.483, "c": 14.311, "alpha": 98.81, "beta": 96.02, "gamma": 96.58}, "sites": [["N", "2i", 0.063, 0.22, 0.1547], ["H", "2i", 0.0647, 0.5219, 0.4089], ["H", "2i", 0.1355, 0.5282, 0.8958], ["H", "2i", 0.1411, 0.3217, 0.7345], ["H", "2i", 0.2606, -0.0189, 0.2154], ["H", "2i", 0.388, 0.1484, 0.536], ["Hg", "1a", 0, 0, 0], ["C", "2i", 0.0641, 0.4381, 0.3373], ["C", "2i", 0.0455, 0.5891, 0.8322], ["C", "2i", 0.0484, 0.475, 0.7417], ["C", "2i", 0.1728, 0.1354, 0.2299], ["C", "2i", 0.1786, 0.2391, 0.3228], ["C", "2i", 0.3113, 0.1338, 0.4012], ["O", "2i", 0.2777, 0.2293, 0.4871], ["O", "2i", 0.4463, 0.9683, 0.386], ["Cl", "2i", 0.4667, 0.7672, 0.0681]], "relaxed_in": "r²SCAN+rVV10", "starting_structure": "a measured one from the Crystallography Open Database"}, "ground_state": {"method": "r²SCAN+rVV10", "program": "dft", "energy_above_hull_meV_per_atom": 214, "magnetic_order": "none"}, "notes_on_the_results": {"notes": ["The remaining notes are on the crystal's structure and ground state.", "Its volume ends 7% smaller than in the measured structure from which it began. The calculation leaves out thermal and zero-point expansion."]}, "run_times": {"this_property": ["r²SCAN+rVV10 single point with electric field gradients (31 atoms, 140 k-points): 30 s on 4 vCPUs (Intel Xeon)."]}}